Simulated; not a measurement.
{"formula": "ScNi4Sn6", "space_group": "I-42m", "property": "relaxed structure and formation energy", "method": {"name": "r²SCAN", "program": "dft", "known_error": "On alloys and other crystals with few anions or none in our tests, it missed measured formation enthalpies by 0.05 eV per atom and volumes by 1.5% on average. Its competing phases and elements may have used any of our builds. Put on one zero, their energies agreed within 0.13 meV per atom in nine of ten, but about one magnetic run in fifty ended in another state."}, "notes": ["A learned potential took the relaxation's first steps, and DFT finished it. No distortion of lower symmetry was looked for, except any that an order of spins or orbitals brings, so the crystal may be unstable against one.", "The values with spin–orbit coupling rest on a further run, with no atom moved. All the others leave it out.", "The hull is built from a list of measured and predicted phases of these elements, in the same method. Most of those were relaxed by a learned potential and then loosely by DFT, which in a few left the potential's cell as it was.", "In our tests the cohesive energies of 22 transition metals missed by 0.4 eV per atom on average, and a compound carries its elements' errors in proportion.", "The states at the Fermi level are averaged over about 0.1 eV.", "A label such as Sn1 counts that element's sites, in the structure's order.", "The formation energy is relative to hcp Sc (ferromagnetic in r²SCAN, unlike the real metal; the moments lower that metal by about 40 meV per Sc atom), ferromagnetic fcc Ni and grey Sn.", "Our list of phases has no other structure of this formula, so none was compared.", "r²SCAN puts grey tin, the reference for Sn, about 0.1 eV per atom too far below white tin, the metal (against the real difference in Mehl et al., arXiv:2010.07168). So a metal's formation energy can be about 0.1 eV too high for each Sn atom, as our fit to measured intermetallics also finds, with a wide scatter. That changes its energy above the hull only where elemental Sn is a competing phase."], "structure": {"cell": {"a": 6.734, "c": 9.221}, "sites": [["Sc", "2a", 0, 0, 0], ["Ni", "8i", 0.1834, 0.1834, 0.4343], ["Sn", "4c", 0, 0.5, 0], ["Sn", "8i", 0.1622, 0.1622, 0.7139]], "relaxed_in": "r²SCAN", "before_relaxation": {"source": "a calculated one from the Open Quantum Materials Database", "space_group": "I-42m", "cell": {"a": 6.743, "c": 9.357}, "sites": [["Sc", "2a", 0, 0, 0], ["Ni", "8i", 0.1771, 0.1771, 0.4345], ["Sn", "4c", 0, 0.5, 0], ["Sn", "8i", 0.1672, 0.1672, 0.7166]]}}, "values": {"formation_energy_eV_per_atom": -0.192, "energy_above_hull_meV_per_atom": 102, "cohesive_energy_eV_per_atom": 4.03, "band_gap_eV": 0.0, "states_at_fermi_level_per_eV_per_atom": 0.5, "unenhanced_sommerfeld_coefficient_mJ_per_K2_per_mol_of_atoms": 1.17, "density_g_per_cm3": 7.88, "volume_Å3_per_atom": 19.0, "magnetic_order": "none", "formation_energy_with_spin_orbit_eV_per_atom": -0.19, "band_gap_with_spin_orbit_eV": 0.0, "states_at_fermi_level_with_spin_orbit_per_eV_per_atom": 0.5, "dimensions_of_bonding": 3, "is_polar": false, "nearest_neighbours_Å": {"Ni–Sn": 2.51, "Sc–Sn": 3.06}, "neighbours": {"Sc": "8 Sn (4 at 3.06 and 4 at 3.37 Å) and 4 Ni at 3.07 Å", "Ni": "6 Sn at 2.51 to 2.70 Å, 2 Ni at 2.75 Å and 1 Sc at 3.07 Å", "Sn1": "4 Ni at 2.54 Å, 4 Sn at 3.20 Å and 2 Sc at 3.37 Å", "Sn2": "4 Ni (1 at 2.51, 1 at 2.59 and 2 at 2.70 Å), 1 Sc at 3.06 Å and 3 Sn (1 at 3.09 and 2 at 3.20 Å)"}, "lowest_mixture_of_other_formulas": [{"formula": "NiSn", "space_group": "P6_3/mmc", "share_of_atoms": 0.485, "formation_energy_eV_per_atom": -0.21}, {"formula": "Sc3Ni4Sn3", "space_group": "P3m1", "share_of_atoms": 0.303, "formation_energy_eV_per_atom": -0.634, "structure_is_from": "our own calculations"}, {"formula": "Sn", "share_of_atoms": 0.212}], "energy_above_that_mixture_meV_per_atom": 102}, "notes_on_the_results": {"notes": ["No lower state came from starting with parallel or opposed spins."]}, "run_times": {"relaxation_and_ground_state": ["The learned potential PET-OMat, first guess at the structure, which DFT may not use (11 atoms): 8 s on 4 vCPUs (AMD EPYC).", "r²SCAN single point, 7 runs (11 atoms): from 18 s (144 k-points, light settings) to 60 s (144 k-points, spin-polarised, light settings) on 4 vCPUs (Intel Xeon), summing to 4.5 min.", "r²SCAN single point, 4 runs (spin-polarised, light settings): from 9 s (11 atoms, 144 k-points) to 21 s (22 atoms, 72 k-points) on 16 vCPUs (AMD EPYC), summing to 57 s.", "r²SCAN relaxation (11 atoms, 192 k-points, 5 steps): 18 s on 16 vCPUs (Intel Xeon).", "r²SCAN single point with band energies (11 atoms, 192 k-points, bands at 106 k-points): 10 s on 16 vCPUs (AMD EPYC).", "r²SCAN single point with density of states (11 atoms, 5×5×5 k-mesh, 10×10×10 k-mesh for the density of states): 11 s on 16 vCPUs (AMD EPYC).", "r²SCAN+SOC single point with density of states (11 atoms, 5×5×5 k-mesh, 10×10×10 k-mesh for the density of states): 25 s on 16 vCPUs (AMD EPYC).", "Together these used 51 vCPU-minutes."]}}